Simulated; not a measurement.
{"formula": "Ac2ZnPtO6", "space_group": "P2_1/c", "property": "orbital make-up of the electronic states", "method": {"name": "r²SCAN, with Löwdin's projections of the states", "program": "our DFT code", "known_error": "In our tests on 61 crystals, our DFT code and VASP agreed within 0.05 eV on a centre and 1 point on a share nine times in ten, but another choice of orbitals often changes a share by 10 to 60% of itself, and typically moves a centre by 0.1 eV, or by 0.3 for an early metal's d and 0.7 for a metal's p."}, "notes": ["Our DFT code projects the states on free atoms' orbitals, made orthogonal by Löwdin's method, and our own script averages over energy, so counts and shares are approximate.", "A shell's centre is the mean energy of the middle 80% of its filled states, over all its element's atoms, and its marks are the means around their 10% and 90% points. Its count includes its share of the bonds, so a formally empty shell has one too.", "What a shell has below the lowest energy that is counted, as in the 2s bands of N, O and F, is left out, so its count can be short.", "In our tests against measurement (in arXiv:1505.05245 and arXiv:2007.11150), r²SCAN put the d states of Zn and Cd 1.6 to 3.2 eV too high.", "Energies are from the valence-band top, and states are counted down to −12 eV, or −17 for Zn 3d. A shell may have gaps between its marks, so its centre is a mean and needn't be a level. Weight in a distant band can pull a mark far out, and the centre too.", "The shares of the highest filled and the lowest empty state are means over any states that are degenerate with them. Those within 0.3 eV can differ, since a flatter band nearby can outweigh that state.", "The rest of the states lies in shells that aren't named, such as most elements' outer s, or in no orbital, as between the atoms. Most metals' empty p shells aren't projected on, so their neighbours' counts and shares take in part of that weight.", "The d shell of Ac is wide enough to take in part of the neighbours' states, so its weight in the filled states can be too high.", "The f shell of Ac is empty in the free atom, so its count is mixed in from other states, and its weight in the filled states depends much on the projection.", "These states are calculated without spin–orbit coupling, which would split Pt 5d.", "The remaining notes are on the crystal's structure and ground state.", "The gap of an oxide of Zn, Cd, In or tetravalent Sn in r²SCAN is often half the real one.", "With spin–orbit coupling a gap in r²SCAN is usually too narrow, so it needn't be nearer the real one than the gap without."], "structure": {"cell": {"a": 5.748, "b": 5.679, "c": 9.888, "beta": 125.51}, "sites": [["Zn", "2a", 0, 0, 0], ["Pt", "2d", 0.5, 0, 0.5], ["Ac", "4e", 0.2547, 0.0242, 0.75], ["O", "4e", 0.1855, 0.0066, 0.2525], ["O", "4e", 0.2646, 0.7219, 0.0367], ["O", "4e", 0.315, 0.227, 0.0367]], "relaxed_in": "r²SCAN", "starting_structure": "a calculated one from the Alexandria database"}, "values": {"filled_shells": {"Zn 3d": {"electrons_per_atom": 9.9, "centre_eV": -5.24, "lower_mark_eV": -6.3, "upper_mark_eV": -2.8}, "Pt 5d": {"electrons_per_atom": 7.6, "centre_eV": -3.53, "lower_mark_eV": -6.3, "upper_mark_eV": -0.2}, "Ac 6d": {"electrons_per_atom": 1.1, "centre_eV": -3.31, "lower_mark_eV": -5.9, "upper_mark_eV": -0.9}, "Ac 5f": {"electrons_per_atom": 0.4, "centre_eV": -3.05, "lower_mark_eV": -6.0, "upper_mark_eV": -1.0}, "O 2p": {"electrons_per_atom": 4.9, "centre_eV": -2.88, "lower_mark_eV": -5.9, "upper_mark_eV": -0.8}}, "shares_within_0.3_eV_of_the_valence_band_top_percent": {"O 2p": 53, "Pt 5d": 39, "Ac 6d": 3, "Ac 5f": 1, "Zn 3d": 1, "the rest": 3}, "shares_within_0.3_eV_of_the_conduction_band_bottom_percent": {"Pt 5d": 45, "O 2p": 29, "Ac 5f": 2, "Ac 6d": 2, "the rest": 22}, "shares_of_the_highest_filled_state_percent": {"O 2p": 54, "Pt 5d": 40, "Ac 6d": 2, "Ac 5f": 2, "the rest": 1}, "shares_of_the_lowest_empty_state_percent": {"Pt 5d": 46, "O 2p": 26, "Ac 5f": 2, "Ac 6d": 1, "the rest": 25}}, "ground_state": {"method": "r²SCAN", "program": "our DFT code", "energy_above_hull_meV_per_atom": 0, "magnetic_order": "none"}, "run_times": {"this_property": ["Our DFT code, r²SCAN single point with density of states (20 atoms, 75 k-points, 700-point k-mesh for the density of states): 91 s on 16 vCPUs (Intel Xeon)."]}}